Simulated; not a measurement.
{"formula": "Sr2NiTeO6", "space_group": "Fm-3m", "property": "lattice thermal conductivity", "of": {"temperature_K": 300}, "method": {"name": "harmonic phonons by finite displacements in r²SCAN+U", "program": "Our DFT code for the forces and phonopy 4.13 for the interpolation, with our own scripts for the force constants and sums", "known_error": "In our tests of r²SCAN, 11 of 136 crystals with a measured structure had an imaginary mode, and in 7 crystals whose lowest mode was at 20i to 73i cm⁻¹, VASP's lay within 9 cm⁻¹ of it."}, "notes": ["Its magnetic state has less symmetry than its space group, as has any distortion that comes with it, which can split modes, and where it makes two kinds of one named point, the softer is listed.", "The values leave out spin–orbit coupling.", "The remaining notes are on the crystal's structure and ground state.", "In our tests on oxides of divalent Mn or Ni, the gap in r²SCAN with a U was mostly too narrow, by up to 1.8 eV.", "r²SCAN+U can choose the wrong magnetic order, or give one to a crystal that really has none."], "caution": "Some of these results are doubtful; see the notes after them.", "structure": {"cell": {"a": 7.917}, "sites": [["Sr", "8c", 0.25, 0.25, 0.25], ["Ni", "4a", 0, 0, 0], ["Te", "4b", 0.5, 0.5, 0.5], ["O", "24e", 0.2583, 0, 0]], "relaxed_in": "r²SCAN+U (U = 2.4 eV on Ni)", "starting_structure": "a calculated one from the Materials Project"}, "values": {"conductivity_W_per_m_K": null}, "ground_state": {"method": "r²SCAN+U", "program": "our DFT code", "energy_above_hull_meV_per_atom": 10, "magnetic_order": "antiferromagnetic"}, "notes_on_the_results": {"notes": ["No conductivity was calculated, since the Boltzmann equation needs every phonon to be real.", "There are imaginary modes at 3 of the 4 wavevectors that were calculated. The lowest calculated mode is 132i cm⁻¹ at Γ. It has 100% of its kinetic energy on O. O moves furthest. So the crystal would distort at 0 K, unless zero-point motion prevents it. Heat can make such a structure stable, which harmonic phonons can't show.", "The remaining notes are on the crystal's structure and ground state.", "The crystal lies 10 meV per atom above another structure of this formula, one from the Materials Project in space group C2/m."]}, "run_times": {"this_property": ["Our DFT code, r²SCAN+U single point (20 atoms, 64 k-points, spin-polarised): 33 s on 4 vCPUs (AMD EPYC).", "Our DFT code, r²SCAN+U single point, 29 runs (spin-polarised): from 13 s (20 atoms, 64 k-points) to 36 s (40 atoms, 32 k-points) on 16 vCPUs (AMD EPYC), summing to 12 min.", "Our DFT code, PBEsol+U single point, 2 runs (20 atoms, spin-polarised): 13 s (36 k-points) and 28 s (150 k-points) on 4 vCPUs (AMD EPYC).", "Our DFT code, PBEsol+U relaxation (20 atoms, 36 k-points, spin-polarised, 5 steps): 18 s on 4 vCPUs (AMD EPYC).", "Our DFT code, PBEsol+U single point with band energies (20 atoms, 150 k-points, bands at 45 k-points, spin-polarised): 14 s on 16 vCPUs (AMD EPYC).", "Our DFT code, PBEsol+U single point with band energies (20 atoms, 150 k-points, bands at 12 k-points, spin-polarised): 29 s on 4 vCPUs (AMD EPYC).", "Our DFT code, PBEsol+U DFPT permittivity and Born charges with their ground state (20 atoms, 64 k-points, 240-point k-mesh for the field's response in a reduced basis, spin-polarised): 5.4 min on 16 vCPUs (AMD EPYC).", "phonopy, phonon spectrum and thermal properties from given force constants (10 atoms): 4 s on 4 vCPUs (AMD EPYC).", "phonopy, phonon density of states from given force constants (10 atoms): 2 s on 4 vCPUs (AMD EPYC).", "Together these used 4.8 vCPU-hours."]}}